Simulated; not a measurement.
{"formula": "C13H23ClO", "space_group": "P2_1", "property": "effective masses", "method": {"name": "r²SCAN+rVV10 without spin–orbit coupling or phonons, as the bare bands' conductivity masses, averaged over each edge's carriers at 300 K", "program": "The DFT code and BoltzTraP2 26.3.1"}, "notes": ["A carrier's mass is the harmonic mean over directions.", "The distance to the next band is the least at one k-point, among the states within 0.1 eV of the edge.", "A density-of-states mass gives the effective density of states at 300 K, and can lie under the conductivity mass where a band isn't parabolic.", "Values are capped at 50 mₑ. A heavier mass is only rough, and the interpolation's noise can make it far too light.", "Coordinates of k are in the reciprocal axes of the conventional cell.", "The remaining notes are on the crystal's structure and ground state.", "In a crystal of molecules, the gap in r²SCAN+rVV10 was typically 35 to 45% narrower than by G₀W₀ in our tests."], "caution": "Some of these results are doubtful; see the notes after them.", "values": {"electron_mass_mₑ": 2.1, "electron_masses_by_direction_mₑ": {"along a": 0.71, "along b": 41, "normal to the ab plane": "over 50"}, "electron_density_of_states_mass_mₑ": 9.1, "effective_density_of_conduction_states_at_300_K_per_cm3": 6.9e+20, "conduction_bottom_at": "zone-boundary point k = (0, 0.5, 0)", "distance_to_the_next_conduction_band_eV": 0.0, "hole_mass_mₑ": 19, "hole_masses_by_direction_mₑ": {"along b": 12, "at 2° from a": 14, "at 2° from the normal to the ab plane": "over 50"}, "hole_density_of_states_mass_mₑ": 12, "effective_density_of_valence_states_at_300_K_per_cm3": 1.1e+21, "valence_top_at": "near k = (0.04, 0.01, 0.04)", "distance_to_the_next_valence_band_eV": 0.0}, "structure": {"cell": {"a": 6.402, "b": 7.895, "c": 11.916, "beta": 95.03}, "sites": [["C", "2a", 0.0305, -0.0004, 0.1793], ["C", "2a", 0.0354, 0.8836, 0.2819], ["C", "2a", 0.0492, 0.9887, 0.3898], ["C", "2a", 0.155, 0.2674, 0.7256], ["C", "2a", 0.1934, 0.2359, 0.0794], ["C", "2a", 0.2153, 0.1237, 0.1844], ["C", "2a", 0.2163, 0.2308, 0.2925], ["C", "2a", 0.2319, 0.1133, 0.3949], ["C", "2a", 0.3245, 0.5, 0.3945], ["C", "2a", 0.3425, 0.3846, 0.0807], ["C", "2a", 0.3518, 0.4818, 0.1905], ["C", "2a", 0.3768, 0.3785, 0.3006], ["C", "2a", 0.3968, 0.8184, 0.6716], ["H", "2a", 0.0333, 0.9233, 0.1024], ["H", "2a", 0.0356, 0.2914, 0.0736], ["H", "2a", 0.0982, 0.5584, 0.6061], ["H", "2a", 0.0644, 0.9042, 0.4631], ["H", "2a", 0.0605, 0.291, 0.2875], ["H", "2a", 0.1171, 0.571, 0.8281], ["H", "2a", 0.1526, 0.1847, 0.6519], ["H", "2a", 0.1609, 0.1864, 0.8004], ["H", "2a", 0.1781, 0.8068, 0.2832], ["H", "2a", 0.1612, 0.5418, 0.3831], ["H", "2a", 0.2035, 0.1586, 0.0038], ["H", "2a", 0.1998, 0.5475, 0.1876], ["H", "2a", 0.2354, 0.1877, 0.4724], ["H", "2a", 0.3002, 0.3415, 0.7296], ["H", "2a", 0.2986, 0.4696, 0.0106], ["H", "2a", 0.2896, 0.926, 0.6728], ["H", "2a", 0.3508, 0.7231, 0.7304], ["H", "2a", 0.3505, 0.4409, 0.4773], ["H", "2a", 0.3793, 0.0431, 0.3976], ["H", "2a", 0.3787, 0.7641, 0.5869], ["H", "2a", 0.4036, 0.9601, 0.1227], ["H", "2a", 0.425, 0.6122, 0.395], ["H", "2a", 0.471, 0.5812, 0.1916], ["O", "2a", 0.4079, 0.0301, 0.1897], ["Cl", "2a", 0.3936, 0.8166, 0.9534]], "relaxed_in": "r²SCAN+rVV10", "starting_structure": "a measured one from the Crystallography Open Database"}, "ground_state": {"method": "r²SCAN+rVV10", "program": "dft", "energy_above_hull_meV_per_atom": 74, "magnetic_order": "none"}, "notes_on_the_results": {"notes": ["The conduction band comes within 0.02 eV of its bottom at a point near k = (0.04, 0.01, 0.04) too.", "Electrons, whose edge lies at the zone-boundary point k = (0, 0.5, 0): 0.71 mₑ along a, 40.9 along b and 620 normal to the ab plane, with a harmonic mean of 2.09. Their band comes within 0.02 eV of that edge at a point near k = (0.04, 0.01, 0.04), where the gap counts as direct. Their density-of-states mass, with all bands and valleys, is 9.08 mₑ. Two bands meet at the edge, to within 5 meV.", "Holes, whose edge lies at a point near k = (0.04, 0.01, 0.04): 11.8 mₑ along b, 13.9 at 2° from a and 230 at 2° from the normal to the ab plane, with a harmonic mean of 18.6. Their density-of-states mass, with all bands and valleys, is 12.1 mₑ. At the edge's own wavevector, the next band lies 0.03 eV lower. Among the states within 0.1 eV of the edge, that vertical distance falls to zero.", "The remaining notes are on the crystal's structure and ground state.", "Its volume ends 6% smaller than in the measured structure from which it began. The calculation leaves out thermal and zero-point expansion."], "on_the_method": {"known_error": "We have no test on crystals of molecules or on bands as narrow as its holes', whose masses depend strongly on the functional, and whose real carriers often hop as small polarons."}}, "run_times": {"this_property": ["r²SCAN+rVV10 single point with band energies, 7 runs (76 atoms, 16 k-points): from 10 s (bands at 2 k-points) to 1.8 min (bands at 320 k-points) on 16 vCPUs (AMD EPYC), summing to 6.8 min.", "BoltzTraP2, band interpolation and Boltzmann transport (76 atoms, 4 bands, 701 irreducible k-points): 13 s on 4 vCPUs (Intel Xeon).", "Together these used 1.8 vCPU-hours."]}}